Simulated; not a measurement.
{"formula": "YSeF", "space_group": "P-6m2", "property": "elastic stiffness", "method": {"name": "r²SCAN, from the stresses under strains of about 1% with the atoms relaxed, at 0 K", "program": "dft", "known_error": "In our tests of r²SCAN on semiconductors and insulators without moments, the bulk modulus was typically 6% from the measured one (167 crystals), and the shear modulus 4%, mostly too high (57)."}, "notes": ["The constants are the independent ones, in Voigt's notation, with x along a and y in the plane of a and b.", "The first three moduli are a polycrystal's, as Hill's means of Reuss's and Voigt's bounds, and they give the sound speeds and the Debye temperature. The hydrostatic bulk modulus is a single crystal's, in the limit of zero pressure. The minimum conductivity is Cahill's estimate of what vibrations alone would carry in the same solid fully disordered, at high temperature, and isn't the crystal's.", "An elastically stable crystal can still have unstable vibrations.", "The remaining notes are on the crystal's structure and ground state.", "The gap in r²SCAN is typically 20 to 30% too narrow, by our tests."], "caution": "The crystal's structure or ground state is in some doubt; see the notes after the results.", "structure": {"cell": {"a": 3.974, "c": 4.008}, "sites": [["Y", "1a", 0, 0, 0], ["Se", "1d", "1/3", "2/3", 0.5], ["F", "1e", "2/3", "1/3", 0]], "relaxed_in": "r²SCAN", "starting_structure": "a calculated one from the Alexandria database"}, "values": {"bulk_modulus_GPa": 99.6, "shear_modulus_GPa": 49.6, "young_modulus_GPa": 128, "poisson_ratio": 0.29, "elastically_stable": true, "elastic_constants_GPa": {"C11": 187, "C12": 100, "C13": 41.6, "C33": 169, "C44": 45.4}, "density_g_per_cm3": 5.66, "hydrostatic_bulk_modulus_GPa": 98.2, "bulk_modulus_bounds_GPa": [98.2, 101], "shear_modulus_bounds_GPa": [48.4, 50.9], "universal_anisotropy_index": 0.29, "bulk_over_shear_modulus": 2.01, "young_moduli_along_x_y_z_GPa": [131, 131, 156], "linear_compressibilities_along_x_y_z_per_TPa": [2.82, 2.82, 4.54], "longitudinal_sound_speed_km_per_s": 5.41, "transverse_sound_speed_km_per_s": 2.96, "mean_sound_speed_km_per_s": 3.3, "debye_temperature_K": 373, "minimum_lattice_thermal_conductivity_W_per_m_K": 0.91}, "ground_state": {"method": "r²SCAN", "program": "dft", "energy_above_hull_meV_per_atom": 25, "magnetic_order": "none"}, "notes_on_the_results": {"notes": ["The remaining notes are on the crystal's structure and ground state.", "Another structure of this formula, one from the Materials Project in space group P2_1/m, lies 12 meV per atom below the crystal."]}, "run_times": {"this_property": ["r²SCAN relaxation in a fixed cell for the elastic constants, 4 runs (3 atoms, 448 k-points): from 7 s (1 step) to 21 s (4 steps) on 4 vCPUs (Intel Xeon), summing to 52 s."]}}